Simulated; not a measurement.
{"formula": "La2Y3Au4", "space_group": "P2_1/c", "property": "Bader charges", "method": {"name": "r²SCAN, with Bader's analysis of the density", "program": "our DFT code", "known_error": "In our tests on over 100 crystals, our DFT code's and VASP's mean charges of an element differed by 0.01 e in the median, and by about 0.3 e at most, in perchlorates, where our DFT code's match a calculation with all the electrons."}, "notes": ["Sites are numbered by element in the order of the structure's list, and are given only where an element's atoms differ by 0.05 e or more.", "A Bader charge is not an oxidation state: in a salt it's usually smaller, and in an alloy it also counts how the atoms share the space.", "Our own script averages the atoms' charges, and gives any maximum of the density on a bond between two like atoms of a non-metal or metalloid to those atoms.", "Electrons between the atoms, as in an electride, count as an atom's unless the density has a maximum there.", "The values leave out spin–orbit coupling."], "values": {"mean_charges_e": {"La": 1.41, "Y": 1.65, "Au": -1.94}, "charges_of_unlike_sites_e": {"Y1": 1.58, "Y2": 1.69}, "mean_basin_volumes_Å3": {"La": 25.5, "Y": 16.6, "Au": 34.7}}, "structure": {"cell": {"a": 7.826, "b": 7.633, "c": 8.568, "beta": 110.52}, "sites": [["La", "4e", 0.3071, 0.1708, 0.4053], ["Y", "2a", 0, 0, 0], ["Y", "4e", 0.2554, 0.6502, 0.2479], ["Au", "4e", -0.0166, 0.133, 0.6252], ["Au", "4e", 0.4013, 0.5483, 0.6179]], "relaxed_in": "r²SCAN", "starting_structure": "a calculated one from the Alexandria database"}, "ground_state": {"method": "r²SCAN", "program": "our DFT code", "energy_above_hull_meV_per_atom": 24, "magnetic_order": "none"}, "run_times": {"this_property": ["Our DFT code, r²SCAN single point with Bader charges (18 atoms, 192 k-points): 21 s on 16 vCPUs (AMD EPYC)."]}}